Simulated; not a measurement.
{"formula": "Cd2OS", "space_group": "I-42d", "property": "electronic permittivity and Born charges", "method": {"name": "HSE06 perturbation theory, with the ions held, on the structure from r²SCAN", "program": "dft", "known_error": "In our tests of HSE06 on 19 crystals without moments, the electronic permittivity was typically 2% from the measured one, and at worst 35% too low."}, "notes": ["Those differ slightly, which adds to the error of any difference between the runs, and can by itself fail a check.", "The indices and the reflectance, at normal incidence, hold well below the gap and above the vibrations, and the polarisability is by Clausius and Mossotti's relation. A single permittivity is a mean over directions, and the single index and the reflectance follow from the mean electronic permittivity. The principal indices are listed lowest first, and the birefringence is their spread.", "Tensors have x along a and y in the plane of a and b, and a Born tensor is that of the atom at its site's listed position, with a row for each direction of the field.", "The structure's stability wasn't tested in HSE06.", "The remaining notes are on the crystal's structure and ground state.", "The gap of an oxide of Zn, Cd, In or tetravalent Sn in r²SCAN is often half the real one."], "caution": "Some of these results are doubtful; see the notes after them.", "values": {"electronic_permittivity": 5.23, "refractive_index": 2.29, "principal_refractive_indices": [2.281, 2.281, 2.298], "birefringence": 0.017, "reflectance_below_the_gap": 0.153, "electronic_polarisability_Å3_per_formula_unit": 11.3, "electronic_permittivity_tensor": [[5.2, 0, 0], [0, 5.2, 0], [0, 0, 5.28]], "born_charges_e": [{"site": "Cd", "mean": 2.31, "tensor": [[2.38, 0, 0], [0, 2.27, 0.04], [0, 0.01, 2.27]]}, {"site": "O", "mean": -2.58, "tensor": [[-2.58, -0.2, 0], [0.2, -2.58, 0], [0, 0, -2.6]]}, {"site": "S", "mean": -2.03, "tensor": [[-2.08, 0.12, 0], [-0.12, -2.08, 0], [0, 0, -1.94]]}]}, "structure": {"cell": {"a": 5.477, "c": 10.806}, "sites": [["Cd", "8d", 0.1973, 0.25, 0.125], ["O", "4a", 0, 0, 0], ["S", "4b", 0, 0, 0.5]], "relaxed_in": "r²SCAN", "starting_structure": "a calculated one from the Alexandria database"}, "ground_state": {"method": "r²SCAN", "program": "dft", "energy_above_hull_meV_per_atom": 72, "magnetic_order": "none"}, "notes_on_the_results": {"notes": ["The field's k-mesh was a little too coarse. So HSE06's response is corrected by two thirds of the change that r²SCAN shows from that mesh to a converged one, since HSE06's electronic permittivity changed by about that share in our tests. Uncorrected, the mean electronic permittivity is 5.15.", "Where the gap without exact exchange is narrow or closed, as it is here, HSE06's electronic permittivity can be far off."]}, "run_times": {"this_property": ["HSE06 single point (8 atoms, 75 k-points): 22 s on 16 vCPUs (AMD EPYC).", "HSE06 DFPT permittivity and Born charges with their ground state (8 atoms, 75 k-points): 11 min on 16 vCPUs (AMD EPYC).", "HSE06 DFPT permittivity and Born charges with their ground state (8 atoms, 245 k-points): 57 min on 32 vCPUs (AMD EPYC).", "r²SCAN DFPT permittivity and Born charges with their ground state (8 atoms, 75 k-points): 2.0 min on 4 vCPUs (AMD EPYC).", "r²SCAN DFPT permittivity and Born charges with their ground state (8 atoms, 245 k-points): 2.2 min on 16 vCPUs (AMD EPYC).", "r²SCAN DFPT permittivity and Born charges with their ground state (8 atoms, 245 k-points, further k-points of its own for the field's response): 47 s on 16 vCPUs (AMD EPYC).", "Together these used 34 vCPU-hours."]}}